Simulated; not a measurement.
{"formula": "RbBaPuO4", "space_group": "I4mm", "property": "orbital make-up of the electronic states", "method": {"name": "r²SCAN+U (U = 1 eV on Pu), with Löwdin's projections of the states", "program": "dft", "known_error": "We haven't tested it with a U on an f shell, and without a U another choice of orbitals often changes a share by 10 to 60% of itself, and typically moves a centre by 0.1 eV, or by 0.3 for an early metal's d and 0.7 for a metal's p."}, "notes": ["The DFT code projects the states on free atoms' orbitals, made orthogonal by Löwdin's method, and our own script averages over energy, so counts and shares are approximate.", "A shell's centre is the mean energy of the middle 80% of its filled states, over all its element's atoms, and its marks are the means around their 10% and 90% points. Its count includes its share of the bonds, so a formally empty shell has one too.", "What a shell has below the lowest energy that is counted, as in the 2s bands of N, O and F, is left out, so its count can be short.", "Energies are from the valence-band top, and states are counted down to −12 eV, or −17 for Rb 4p and Ba 5p. A shell may have gaps between its marks, so its centre is a mean and needn't be a level. Weight in a distant band can pull a mark far out, and the centre too.", "The U lowers the filled states of the shell that it acts on and raises the empty ones, so these figures depend on its size.", "In reality the 5f states of Pu are much changed by spin–orbit coupling and by correlation, which are left out, so their figures are only a rough guide.", "The shares of the highest filled and the lowest empty state are means over any states that are degenerate with them. Those within 0.3 eV can differ, since a flatter band nearby can outweigh that state.", "The rest of the states lies in shells that aren't named, such as most elements' outer s, or in no orbital, as between the atoms. Most metals' empty p shells aren't projected on, so their neighbours' counts and shares take in part of that weight.", "The empty d shell of Ba is projected on for the shares, and not for the counts.", "The d shells of Ba and Pu are wide enough to take in part of the neighbours' states, so their weight in the filled states can be too high.", "These states are calculated without spin–orbit coupling, which would split Ba 5p and Rb 4p.", "The remaining notes are on the crystal's structure and ground state.", "With spin–orbit coupling a gap in r²SCAN+U is usually too narrow, so it needn't be nearer the real one than the gap without.", "r²SCAN+U can choose the wrong magnetic order, or give one to a crystal that really has none."], "caution": "The crystal's structure or ground state is in some doubt; see the notes after the results.", "values": {"filled_shells": {"Rb 4p": {"electrons_per_atom": 5.9, "centre_eV": -9.87, "lower_mark_eV": -10.0, "upper_mark_eV": -9.8}, "Ba 5p": {"electrons_per_atom": 5.9, "centre_eV": -11.66, "lower_mark_eV": -11.8, "upper_mark_eV": -11.1}, "Pu 6d": {"electrons_per_atom": 1.7, "centre_eV": -3.15, "lower_mark_eV": -6.5, "upper_mark_eV": -2.2}, "Pu 5f": {"electrons_per_atom": 4.7, "centre_eV": -1.55, "lower_mark_eV": -2.9, "upper_mark_eV": -0.2}, "O 2p": {"electrons_per_atom": 4.9, "centre_eV": -2.18, "lower_mark_eV": -3.5, "upper_mark_eV": -0.8}}, "shares_within_0.3_eV_of_the_valence_band_top_percent": {"Pu 5f": 56, "O 2p": 38, "Ba 5d": 3, "Pu 6d": 1, "the rest": 3}, "shares_within_0.3_eV_of_the_conduction_band_bottom_percent": {"Pu 5f": 89, "O 2p": 7, "Ba 5d": 1, "the rest": 2}, "shares_of_the_highest_filled_state_percent": {"Pu 5f": 53, "O 2p": 42, "Ba 5d": 3, "the rest": 3}, "shares_of_the_lowest_empty_state_percent": {"Pu 5f": 96, "O 2p": 2, "Ba 5d": 1, "Pu 6d": 1, "the rest": 1}}, "structure": {"cell": {"a": 4.392, "c": 13.387}, "sites": [["Rb", "2a", 0, 0, 0], ["Ba", "2a", 0, 0, 0.2943], ["Pu", "2a", 0, 0, 0.6451], ["O", "2a", 0, 0, 0.494], ["O", "2a", 0, 0, 0.797], ["O", "4b", 0, 0.5, 0.1583]], "relaxed_in": "r²SCAN+U (U = 1 eV on Pu)", "starting_structure": "a calculated one from the Alexandria database"}, "ground_state": {"method": "r²SCAN+U", "program": "dft", "energy_above_hull_meV_per_atom": 0, "magnetic_order": "antiferromagnetic"}, "notes_on_the_results": {"notes": ["The highest energy at which Rb 4p holds most of the states is −9.78 eV, and the next band begins 5.60 eV above that. The highest energy at which Ba 5p holds most of the states is −11.38 eV, and the next band begins 1.35 eV above that.", "The remaining notes are on the crystal's structure and ground state.", "The ground state's moments on plutonium are the spins alone, without the orbital moments that spin–orbit coupling brings. The real moments on plutonium, and their order, may be quite different, or they may vanish.", "The electrons with a U may settle in several states, and this is the lowest that a search found in this cell."]}, "run_times": {"this_property": ["r²SCAN+U single point with density of states, 2 runs (14 atoms, 80 k-points, 810-point k-mesh for the density of states, spin-polarised): 84 s to 1.8 min each on 16 vCPUs (Intel Xeon).", "Of these, the runs added for the analysis of the shells (methods run: r²SCAN+U) used 29 vCPU-minutes.", "Of these, the runs added for the analysis of the band edges (methods run: r²SCAN+U) used 22 vCPU-minutes.", "A calculation may also rest on runs that weren't added for it."]}}